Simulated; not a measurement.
{"formula": "RbScBr3", "space_group": "P6_3/mmc", "property": "band gap", "method": {"name": "HSE06, without phonons or spin–orbit coupling", "program": "dft", "known_error": "We have no test on such magnets, and in our tests on 44 magnetic insulators of 3d metals HSE06 missed the measured gap by 0.7 eV on average."}, "notes": ["Whether the gap is direct is judged in the zone of the magnetic cell, which is twice as large as the crystal's primitive cell and folds its bands.", "The remaining notes are on the crystal's structure and ground state.", "Without a U, r²SCAN+rVV10 can turn an insulating oxide or halide with moments into a metal.", "r²SCAN+rVV10 can give a metal moments that are too large, or that the real one lacks, and can choose the wrong order."], "structure": {"cell": {"a": 7.621, "c": 6.135}, "sites": [["Rb", "2c", "1/3", "2/3", 0.25], ["Sc", "2a", 0, 0, 0], ["Br", "6h", 0.8287, 0.6574, 0.25]], "relaxed_in": "r²SCAN+rVV10", "starting_structure": "a calculated one from the Materials Project"}, "values": {"band_gap_eV": 1.25, "gap_type": "indirect", "least_direct_gap_eV": 1.74, "sizes_of_the_largest_moments_within_atomic_spheres_μB": {"Sc": 0.49}}, "ground_state": {"method": "r²SCAN+rVV10", "program": "dft", "energy_above_hull_meV_per_atom": 9, "band_gap_eV": 0.0, "magnetic_order": "antiferromagnetic"}, "notes_on_the_results": {"notes": ["The structure was relaxed as a metal's, since r²SCAN+rVV10 leaves it no gap."]}, "run_times": {"this_property": ["HSE06 single point with band energies, 2 runs (20 atoms, 30 k-points, spin-polarised): 78 s (bands at 6 k-points) and 89 s (bands at 5 k-points) on 32 vCPUs (Intel Xeon)."]}}